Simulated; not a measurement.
{"formula": "La2Mg4NiAg", "space_group": "Amm2", "property": "Bader charges", "method": {"name": "r²SCAN, with Bader's analysis of the density", "program": "our DFT code", "known_error": "In our tests on over 100 crystals, our DFT code's and VASP's mean charges of an element differed by 0.01 e in the median, and by about 0.3 e at most, in perchlorates, where our DFT code's match a calculation with all the electrons."}, "notes": ["Sites are numbered by element in the order of the structure's list, and are given only where an element's atoms differ by 0.05 e or more.", "A Bader charge is not an oxidation state: in a salt it's usually smaller, and in an alloy it also counts how the atoms share the space.", "Our own script averages the atoms' charges, and gives any maximum of the density on a bond between two like atoms of a non-metal or metalloid to those atoms.", "Electrons between the atoms, as in an electride, count as an atom's unless the density has a maximum there."], "values": {"mean_charges_e": {"La": 1.07, "Mg": 0.9, "Ni": -3.02, "Ag": -2.71}, "charges_of_unlike_sites_e": {"La1": 1.0, "La2": 1.14, "Mg1": 1.05, "Mg2": 0.75}, "mean_basin_volumes_Å3": {"La": 27.8, "Mg": 13.5, "Ni": 39.8, "Ag": 41.7}}, "structure": {"cell": {"a": 8.177, "b": 4.534, "c": 10.314}, "sites": [["La", "2a", 0, 0, 0], ["La", "2b", 0.5, 0, 0.1061], ["Mg", "4c", 0.1851, 0, 0.7042], ["Mg", "4c", 0.2926, 0, 0.3931], ["Ni", "2a", 0, 0, 0.2597], ["Ag", "2b", 0.5, 0, 0.8187]], "relaxed_in": "r²SCAN", "starting_structure": "a calculated one from the Open Quantum Materials Database"}, "ground_state": {"method": "r²SCAN", "program": "our DFT code", "energy_above_hull_meV_per_atom": 9, "magnetic_order": "none"}, "run_times": {"this_property": ["Our DFT code, r²SCAN single point with Bader charges (8 atoms, 480 k-points): 40 s on 4 vCPUs (AMD EPYC)."]}}